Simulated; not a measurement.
{"material": "amorphous Ca₂Ta₂O₇ on 4H-SiC", "family": "amorphous insulators on GaN and silicon carbide", "design": {"channel": "4H-SiC", "host": "Ta", "guest": "Ca", "share": 0.5, "nitrogen": 0}, "what": "one periodic stack of amorphous Ca₂Ta₂O₇ and 4H-SiC(0001), with two interfaces", "formula": "Ca18Ta18C120H24O75Si120", "method": "Quenched from the melt with the learned potential PET-MAD, and partly relaxed in r²SCAN with the channel's inner planes held. The barriers use this stack's line-up, HSE06 edges for the channel, and dielectric-dependent PBE0 edges for the vibrating glass. The channel is two mirrored halves, whose backs are capped with hydrogen and face each other across a gap.", "check_against_measurements": {"summary": "Barriers for holes were compared with 18 photoemission values from three groups, mostly of simple oxides on GaN. A change of insulator within one group's values was 0.63 eV off, against 1.03 eV for predicting no change, but among the metal oxides alone it was hardly better than predicting no change. Barriers for electrons failed the same check (1.6 eV off, no better than no change), and oxynitrides, the interface's own dipole and the other properties are unchecked.", "properties": {"barrier for holes": {"bar": "missed, with an error in a change of 0.63 eV, where 0.5 was allowed and predicting no change gives 1.03", "least_change_taken_as_resolved": "0.65 eV"}}, "failed": {"barrier for electrons": "an error in a change of 1.63 eV, against a bar of 0.50 and 1.60 for predicting no change"}}, "known_limit": "Against 12 measured cases on GaN and SiC, ten of this method's conduction edges were within about 0.8 eV, as often high as low. MgO's was about 3 eV too low, and that of an oxide of Al and Ti 1.5 eV too high. So a change in the barrier for electrons between insulators was no better than predicting none.", "caveats": ["By our own rule, a cell is partly crystallised if its cations' strongest Bragg peak is over half a perfect crystal's. Glassy ones have 0.15 to 0.4 of it, and some lie between.", "The hybrid's gaps of these glasses can miss those of real films by about 2 eV either way. Silica's is 9.9 eV against a measured 8.9 (Afanas'ev and Stesmans, 2000), and MgO's barriers on GaN are 2.3 eV for holes and 0.1 for electrons, against a measured 1.2 and 2.8 (Supardan and colleagues, 2019)."], "quench_ps": 14.1, "partly_crystallised": false, "strongest_bragg_peak_of_the_cations": 0.22, "barriers_ev": {"electrons": -0.125, "holes": 3.33}, "r2scan_gap_at_one_k_point_ev": 1.752, "largest_force_left_ev_angstrom": 0.433, "structure_from_learned_potential": {"lattice_angstrom": [[9.228, 5.328, 0.0], [-9.228, 5.328, 0.0], [0.0, 0.0, 46.369]], "sites_fractional": [["Si", 0.0049, 0.5043, 0.5909], ["Si", 0.1702, 0.8356, 0.5918], ["Si", 0.999, 0.0055, 0.591], ["Si", 0.1657, 0.3337, 0.5896], ["Si", 0.3307, 0.6655, 0.5894], ["Si", 0.3276, 0.1639, 0.5921], ["Si", 0.4965, 0.4934, 0.592], ["Si", 0.6625, 0.8328, 0.5927], ["Si", 0.4965, 0.0082, 0.5925], ["Si", 0.6728, 0.3389, 0.5905], ["Si", 0.8334, 0.6726, 0.592], ["Si", 0.8364, 0.1688, 0.5922], ["C", 0.1667, 0.6678, 0.5766], ["C", 0.3319, 0.0019, 0.5768], ["C", 0.1645, 0.1686, 0.577], ["C", 0.3327, 0.4987, 0.577], ["C", 0.4978, 0.8369, 0.5787], ["C", 0.5007, 0.3303, 0.5778], ["C", 0.6632, 0.6662, 0.5781], ["C", 0.8305, 0.0005, 0.5781], ["C", 0.6707, 0.1699, 0.5782], ["C", 0.8382, 0.5063, 0.5778], ["C", 0.0012, 0.8386, 0.5782], ["C", 0.9996, 0.3346, 0.5773], ["Si", 0.1664, 0.6669, 0.5365], ["Si", 0.3332, 0.0004, 0.537], ["Si", 0.1664, 0.1667, 0.5366], ["Si", 0.3334, 0.4995, 0.5366], ["Si", 0.4996, 0.8343, 0.5375], ["Si", 0.5002, 0.3325, 0.5372], ["Si", 0.6659, 0.6665, 0.5375], ["Si", 0.8325, 0.9998, 0.5372], ["Si", 0.6673, 0.167, 0.5373], ["Si", 0.8343, 0.5014, 0.537], ["Si", 0.0003, 0.8346, 0.5374], ["Si", 0.9995, 0.3333, 0.5367], ["C", 0.1667, 0.5, 0.5232], ["C", 0.3333, 0.8333, 0.5232], ["C", 0.1667, 1.0, 0.5232], ["C", 0.3333, 0.3333, 0.5232], ["C", 0.5, 0.6667, 0.5232], ["C", 0.5, 0.1667, 0.5232], ["C", 0.6667, 0.5, 0.5232], ["C", 0.8333, 0.8333, 0.5232], ["C", 0.6667, 1.0, 0.5232], ["C", 0.8333, 0.3333, 0.5232], ["C", 0.0, 0.6667, 0.5232], ["C", 0.0, 0.1667, 0.5232], ["Si", 0.1667, 0.5, 0.4824], ["Si", 0.3333, 0.8333, 0.4824], ["Si", 0.1667, 1.0, 0.4824], ["Si", 0.3333, 0.3333, 0.4824], ["Si", 0.5, 0.6667, 0.4824], ["Si", 0.5, 0.1667, 0.4824], ["Si", 0.6667, 0.5, 0.4824], ["Si", 0.8333, 0.8333, 0.4824], ["Si", 0.6667, 1.0, 0.4824], ["Si", 0.8333, 0.3333, 0.4824], ["Si", 0.0, 0.6667, 0.4824], ["Si", 0.0, 0.1667, 0.4824], ["C", 0.1667, 0.6667, 0.4688], ["C", 0.3333, 0.0, 0.4688], ["C", 0.1667, 0.1667, 0.4688], ["C", 0.3333, 0.5, 0.4688], ["C", 0.5, 0.8333, 0.4688], ["C", 0.5, 0.3333, 0.4688], ["C", 0.6667, 0.6667, 0.4688], ["C", 0.8333, 0.0, 0.4688], ["C", 0.6667, 0.1667, 0.4688], ["C", 0.8333, 0.5, 0.4688], ["C", 0.0, 0.8333, 0.4688], ["C", 0.0, 0.3333, 0.4688], ["Si", 0.1667, 0.6667, 0.4281], ["Si", 0.3333, 0.0, 0.4281], ["Si", 0.1667, 0.1667, 0.4281], ["Si", 0.3333, 0.5, 0.4281], ["Si", 0.5, 0.8333, 0.4281], ["Si", 0.5, 0.3333, 0.4281], ["Si", 0.6667, 0.6667, 0.4281], ["Si", 0.8333, 0.0, 0.4281], ["Si", 0.6667, 0.1667, 0.4281], ["Si", 0.8333, 0.5, 0.4281], ["Si", 0.0, 0.8333, 0.4281], ["Si", 0.0, 0.3333, 0.4281], ["C", 1.0, 0.5, 0.4146], ["C", 0.1667, 0.8333, 0.4146], ["C", 0.0, 0.0, 0.4146], ["C", 0.1667, 0.3333, 0.4146], ["C", 0.3333, 0.6667, 0.4146], ["C", 0.3333, 0.1667, 0.4146], ["C", 0.5, 0.5, 0.4146], ["C", 0.6667, 0.8333, 0.4146], ["C", 0.5, 1.0, 0.4146], ["C", 0.6667, 0.3333, 0.4146], ["C", 0.8333, 0.6667, 0.4146], ["C", 0.8333, 0.1667, 0.4146], ["Si", 1.0, 0.5, 0.3738], ["Si", 0.1667, 0.8333, 0.3738], ["Si", 0.0, 0.0, 0.3738], ["Si", 0.1667, 0.3333, 0.3738], ["Si", 0.3333, 0.6667, 0.3738], ["Si", 0.3333, 0.1667, 0.3738], ["Si", 0.5, 0.5, 0.3738], ["Si", 0.6667, 0.8333, 0.3738], ["Si", 0.5, 1.0, 0.3738], ["Si", 0.6667, 0.3333, 0.3738], ["Si", 0.8333, 0.6667, 0.3738], ["Si", 0.8333, 0.1667, 0.3738], ["C", 0.1667, 0.6667, 0.3602], ["C", 0.3333, 0.0, 0.3602], ["C", 0.1667, 0.1667, 0.3602], ["C", 0.3333, 0.5, 0.3602], ["C", 0.5, 0.8333, 0.3602], ["C", 0.5, 0.3333, 0.3602], ["C", 0.6667, 0.6667, 0.3602], ["C", 0.8333, 0.0, 0.3602], ["C", 0.6667, 0.1667, 0.3602], ["C", 0.8333, 0.5, 0.3602], ["C", 0.0, 0.8333, 0.3602], ["C", 0.0, 0.3333, 0.3602], ["H", 0.1667, 0.6667, 0.3371], ["H", 0.3333, 0.0, 0.3371], ["H", 0.1667, 0.1667, 0.3371], ["H", 0.3333, 0.5, 0.3371], ["H", 0.5, 0.8333, 0.3371], ["H", 0.5, 0.3333, 0.3371], ["H", 0.6667, 0.6667, 0.3371], ["H", 0.8333, 0.0, 0.3371], ["H", 0.6667, 0.1667, 0.3371], ["H", 0.8333, 0.5, 0.3371], ["H", 0.0, 0.8333, 0.3371], ["H", 0.0, 0.3333, 0.3371], ["Si", 0.0014, 0.5017, 0.0085], ["Si", 0.1682, 0.8417, 0.0004], ["Si", 0.0043, 0.0066, 0.9997], ["Si", 0.1757, 0.3418, 0.9988], ["Si", 0.3381, 0.6737, 0.9983], ["Si", 0.3347, 0.1678, 0.0003], ["Si", 0.5047, 0.505, 0.9979], ["Si", 0.6664, 0.8392, 0.9984], ["Si", 0.5067, 0.0079, 0.9975], ["Si", 0.6672, 0.3356, 0.9995], ["Si", 0.8385, 0.6706, 0.9999], ["Si", 0.8372, 0.1682, 0.999], ["C", 0.1685, 0.6714, 0.0128], ["C", 0.3377, 0.0029, 0.0135], ["C", 0.1698, 0.1726, 0.0136], ["C", 0.3387, 0.5073, 0.0128], ["C", 0.5008, 0.8388, 0.013], ["C", 0.5015, 0.3367, 0.0131], ["C", 0.6702, 0.6709, 0.0125], ["C", 0.8361, 0.0031, 0.0132], ["C", 0.6718, 0.1714, 0.0131], ["C", 0.8342, 0.5017, 0.0142], ["C", 0.002, 0.8386, 0.0141], ["C", 0.0047, 0.3357, 0.0134], ["Si", 0.1681, 0.6684, 0.0548], ["Si", 0.3346, 0.0008, 0.054], ["Si", 0.1674, 0.1678, 0.0541], ["Si", 0.3353, 0.5015, 0.0536], ["Si", 0.5005, 0.8344, 0.0535], ["Si", 0.4998, 0.3338, 0.0538], ["Si", 0.6668, 0.6677, 0.0535], ["Si", 0.8332, 0.9999, 0.0538], ["Si", 0.6668, 0.1665, 0.0537], ["Si", 0.8324, 0.4999, 0.0552], ["Si", 0.0, 0.835, 0.0543], ["Si", 0.0006, 0.3325, 0.0549], ["C", 0.1667, 0.5, 0.0678], ["C", 0.3333, 0.8333, 0.0678], ["C", 0.1667, 1.0, 0.0678], ["C", 0.3333, 0.3333, 0.0678], ["C", 0.5, 0.6667, 0.0678], ["C", 0.5, 0.1667, 0.0678], ["C", 0.6667, 0.5, 0.0678], ["C", 0.8333, 0.8333, 0.0678], ["C", 0.6667, 1.0, 0.0678], ["C", 0.8333, 0.3333, 0.0678], ["C", 0.0, 0.6667, 0.0678], ["C", 0.0, 0.1667, 0.0678], ["Si", 0.1667, 0.5, 0.1086], ["Si", 0.3333, 0.8333, 0.1086], ["Si", 0.1667, 1.0, 0.1086], ["Si", 0.3333, 0.3333, 0.1086], ["Si", 0.5, 0.6667, 0.1086], ["Si", 0.5, 0.1667, 0.1086], ["Si", 0.6667, 0.5, 0.1086], ["Si", 0.8333, 0.8333, 0.1086], ["Si", 0.6667, 1.0, 0.1086], ["Si", 0.8333, 0.3333, 0.1086], ["Si", 0.0, 0.6667, 0.1086], ["Si", 0.0, 0.1667, 0.1086], ["C", 0.1667, 0.6667, 0.1222], ["C", 0.3333, 0.0, 0.1222], ["C", 0.1667, 0.1667, 0.1222], ["C", 0.3333, 0.5, 0.1222], ["C", 0.5, 0.8333, 0.1222], ["C", 0.5, 0.3333, 0.1222], ["C", 0.6667, 0.6667, 0.1222], ["C", 0.8333, 0.0, 0.1222], ["C", 0.6667, 0.1667, 0.1222], ["C", 0.8333, 0.5, 0.1222], ["C", 0.0, 0.8333, 0.1222], ["C", 0.0, 0.3333, 0.1222], ["Si", 0.1667, 0.6667, 0.1629], ["Si", 0.3333, 0.0, 0.1629], ["Si", 0.1667, 0.1667, 0.1629], ["Si", 0.3333, 0.5, 0.1629], ["Si", 0.5, 0.8333, 0.1629], ["Si", 0.5, 0.3333, 0.1629], ["Si", 0.6667, 0.6667, 0.1629], ["Si", 0.8333, 0.0, 0.1629], ["Si", 0.6667, 0.1667, 0.1629], ["Si", 0.8333, 0.5, 0.1629], ["Si", 0.0, 0.8333, 0.1629], ["Si", 0.0, 0.3333, 0.1629], ["C", 1.0, 0.5, 0.1764], ["C", 0.1667, 0.8333, 0.1764], ["C", 0.0, 0.0, 0.1764], ["C", 0.1667, 0.3333, 0.1764], ["C", 0.3333, 0.6667, 0.1764], ["C", 0.3333, 0.1667, 0.1764], ["C", 0.5, 0.5, 0.1764], ["C", 0.6667, 0.8333, 0.1764], ["C", 0.5, 1.0, 0.1764], ["C", 0.6667, 0.3333, 0.1764], ["C", 0.8333, 0.6667, 0.1764], ["C", 0.8333, 0.1667, 0.1764], ["Si", 1.0, 0.5, 0.2172], ["Si", 0.1667, 0.8333, 0.2172], ["Si", 0.0, 0.0, 0.2172], ["Si", 0.1667, 0.3333, 0.2172], ["Si", 0.3333, 0.6667, 0.2172], ["Si", 0.3333, 0.1667, 0.2172], ["Si", 0.5, 0.5, 0.2172], ["Si", 0.6667, 0.8333, 0.2172], ["Si", 0.5, 1.0, 0.2172], ["Si", 0.6667, 0.3333, 0.2172], ["Si", 0.8333, 0.6667, 0.2172], ["Si", 0.8333, 0.1667, 0.2172], ["C", 0.1667, 0.6667, 0.2308], ["C", 0.3333, 0.0, 0.2308], ["C", 0.1667, 0.1667, 0.2308], ["C", 0.3333, 0.5, 0.2308], ["C", 0.5, 0.8333, 0.2308], ["C", 0.5, 0.3333, 0.2308], ["C", 0.6667, 0.6667, 0.2308], ["C", 0.8333, 0.0, 0.2308], ["C", 0.6667, 0.1667, 0.2308], ["C", 0.8333, 0.5, 0.2308], ["C", 0.0, 0.8333, 0.2308], ["C", 0.0, 0.3333, 0.2308], ["H", 0.1667, 0.6667, 0.2539], ["H", 0.3333, 0.0, 0.2539], ["H", 0.1667, 0.1667, 0.2539], ["H", 0.3333, 0.5, 0.2539], ["H", 0.5, 0.8333, 0.2539], ["H", 0.5, 0.3333, 0.2539], ["H", 0.6667, 0.6667, 0.2539], ["H", 0.8333, 0.0, 0.2539], ["H", 0.6667, 0.1667, 0.2539], ["H", 0.8333, 0.5, 0.2539], ["H", 0.0, 0.8333, 0.2539], ["H", 0.0, 0.3333, 0.2539], ["O", 0.429, 0.8953, 0.873], ["Ta", 0.0853, 0.6375, 0.8124], ["O", 0.8529, 0.1747, 0.6287], ["O", 0.131, 0.526, 0.8402], ["Ta", 0.4803, 0.7008, 0.7077], ["O", 0.3182, 0.3049, 0.8184], ["O", 0.324, 0.1526, 0.9652], ["O", 0.1724, 0.6276, 0.6792], ["O", 0.2196, 0.3315, 0.6778], ["O", 0.0788, 0.3154, 0.8838], ["O", 0.228, 0.7992, 0.8344], ["Ta", 0.9182, 0.8177, 0.7725], ["O", 0.1964, 0.6569, 0.7802], ["O", 0.7207, 0.5691, 0.8495], ["Ta", 0.0701, 0.4873, 0.8873], ["Ta", 0.6039, 0.6179, 0.8763], ["O", 0.8326, 0.6828, 0.6266], ["O", 0.7927, 0.1334, 0.7407], ["O", 0.4829, 0.4727, 0.6263], ["Ca", 0.0237, 0.8326, 0.653], ["O", 0.5648, 0.9044, 0.6985], ["O", 0.2806, 0.9298, 0.9167], ["O", 0.311, 0.1445, 0.7114], ["Ca", 0.3447, 0.5251, 0.9345], ["O", 0.5796, 0.8097, 0.7476], ["O", 0.3053, 0.1566, 0.6261], ["Ca", 0.644, 0.0076, 0.6541], ["Ca", 0.9501, 0.2973, 0.8282], ["O", 0.0645, 0.6811, 0.8838], ["O", 0.5136, 0.4127, 0.6962], ["Ta", 0.1109, 0.0274, 0.7195], ["O", 0.9085, 0.4635, 0.8041], ["Ca", 0.374, 0.6815, 0.8505], ["Ta", 0.2407, 0.8691, 0.8766], ["O", 0.6566, 0.7108, 0.7023], ["Ca", 0.0129, 0.6664, 0.9343], ["O", 0.1608, 0.8486, 0.9656], ["O", 0.8231, 0.9011, 0.7929], ["O", 0.6966, 0.2391, 0.6764], ["Ca", 0.0056, 0.3373, 0.7425], ["O", 0.3298, 0.6806, 0.9634], ["Ta", 0.1411, 0.6952, 0.7131], ["O", 0.6693, 0.346, 0.9649], ["Ta", 0.6949, 0.3862, 0.8704], ["O", 0.7211, 0.0824, 0.8268], ["O", 0.6459, 0.7852, 0.8494], ["Ta", 0.8434, 0.3876, 0.6559], ["O", 0.8464, 0.0641, 0.6843], ["O", 0.0028, 0.348, 0.6705], ["O", 0.18, 0.3531, 0.964], ["Ca", 0.4789, 0.0499, 0.8329], ["O", 0.7798, 0.636, 0.7604], ["O", 0.9972, 0.0291, 0.627], ["O", 0.4178, 0.4866, 0.8682], ["Ta", 0.1678, 0.0044, 0.937], ["Ca", 0.4587, 0.8534, 0.9299], ["Ca", 0.7425, 0.5333, 0.7157], ["O", 0.9724, 0.4367, 0.9228], ["O", 0.0621, 0.04, 0.6798], ["Ca", 0.4824, 0.2245, 0.6544], ["O", 0.5232, 0.0259, 0.9627], ["O", 0.857, 0.1756, 0.9645], ["O", 0.4026, 0.6105, 0.6724], ["Ta", 0.0169, 0.1672, 0.6567], ["O", 0.5989, 0.2441, 0.8985], ["O", 0.2651, 0.6148, 0.8979], ["Ca", 0.7621, 0.7588, 0.9376], ["O", 0.337, 0.5245, 0.7286], ["Ta", 0.209, 0.4997, 0.6536], ["O", 0.9631, 0.072, 0.8445], ["Ca", 0.7258, 0.2252, 0.9366], ["O", 0.0908, 0.8331, 0.703], ["O", 0.6026, 0.2924, 0.8366], ["O", 0.3885, 0.3458, 0.7559], ["Ta", 0.7528, 0.9768, 0.72], ["Ca", 0.2135, 0.2178, 0.8644], ["O", 0.1514, 0.3301, 0.6264], ["O", 0.8907, 0.9211, 0.7341], ["O", 0.3064, 0.6331, 0.6244], ["Ca", 0.7168, 0.491, 0.8046], ["O", 0.5002, 0.0374, 0.6266], ["Ca", 0.6373, 0.6434, 0.652], ["O", 0.1086, 0.3362, 0.785], ["O", 0.6655, 0.515, 0.9019], ["O", 0.6976, 0.3546, 0.6261], ["O", 0.6594, 0.8465, 0.9639], ["O", 0.8619, 0.5462, 0.6758], ["Ta", 0.3358, 0.3431, 0.7134], ["O", 0.325, 0.7658, 0.7317], ["O", 0.8702, 0.392, 0.8661], ["O", 0.9906, 0.5426, 0.7312], ["Ta", 0.4074, 0.7499, 0.7713], ["O", 0.8516, 0.66, 0.9657], ["O", 0.6577, 0.8353, 0.6277], ["Ta", 0.3024, 0.3914, 0.787], ["O", 0.2233, 0.1765, 0.9152], ["O", 0.577, 0.7194, 0.9068], ["Ca", 0.0286, 0.2093, 0.9324], ["O", 0.1194, 0.204, 0.7297], ["O", 0.1738, 0.8254, 0.6258], ["Ca", 0.4926, 0.3212, 0.9347], ["O", 0.5051, 0.5041, 0.9627], ["O", 0.4684, 0.8959, 0.7956], ["O", 0.9755, 0.7435, 0.8036], ["O", 0.266, 0.0368, 0.8605], ["O", 0.9984, 0.8713, 0.9177], ["O", 0.1079, 0.9262, 0.7561], ["Ta", 0.7853, 0.9542, 0.8297], ["O", 0.02, 0.0166, 0.9642], ["O", 0.0147, 0.4944, 0.6267], ["O", 0.4123, 0.6001, 0.7945]]}, "structure_after_r2scan": {"lattice_angstrom": [[9.228, 5.328, 0.0], [-9.228, 5.328, 0.0], [0.0, 0.0, 46.369]], "sites_fractional": [["Si", 0.0054, 0.5027, 0.5903], ["Si", 0.1707, 0.8331, 0.5916], ["Si", 0.9992, 0.0036, 0.5913], ["Si", 0.1668, 0.331, 0.589], ["Si", 0.3325, 0.6661, 0.5885], ["Si", 0.3252, 0.1595, 0.5912], ["Si", 0.4996, 0.4913, 0.5917], ["Si", 0.6617, 0.8324, 0.5925], ["Si", 0.4959, 0.0082, 0.5916], ["Si", 0.6734, 0.3367, 0.5899], ["Si", 0.8329, 0.6698, 0.5928], ["Si", 0.8327, 0.1677, 0.5919], ["C", 0.167, 0.666, 0.5763], ["C", 0.3304, 0.999, 0.5764], ["C", 0.1633, 0.1657, 0.5767], ["C", 0.335, 0.498, 0.5772], ["C", 0.4984, 0.837, 0.5784], ["C", 0.5006, 0.3276, 0.5777], ["C", 0.6643, 0.6658, 0.5786], ["C", 0.8308, 0.9999, 0.5788], ["C", 0.6695, 0.1686, 0.5774], ["C", 0.8383, 0.5053, 0.578], ["C", 0.0007, 0.8363, 0.5791], ["C", 0.9994, 0.3325, 0.5776], ["Si", 0.1664, 0.6667, 0.5362], ["Si", 0.3328, 0.9997, 0.5366], ["Si", 0.1659, 0.166, 0.5363], ["Si", 0.3338, 0.4992, 0.5365], ["Si", 0.4996, 0.8343, 0.5371], ["Si", 0.5001, 0.3317, 0.537], ["Si", 0.6662, 0.6665, 0.5375], ["Si", 0.8327, 0.9999, 0.5373], ["Si", 0.6673, 0.1668, 0.5367], ["Si", 0.8345, 0.5015, 0.5369], ["Si", 0.0002, 0.8343, 0.5375], ["Si", 0.9993, 0.3328, 0.5366], ["C", 0.1667, 0.5, 0.5232], ["C", 0.3333, 0.8333, 0.5232], ["C", 0.1667, 1.0, 0.5232], ["C", 0.3333, 0.3333, 0.5232], ["C", 0.5, 0.6667, 0.5232], ["C", 0.5, 0.1667, 0.5232], ["C", 0.6667, 0.5, 0.5232], ["C", 0.8333, 0.8333, 0.5232], ["C", 0.6667, 1.0, 0.5232], ["C", 0.8333, 0.3333, 0.5232], ["C", 0.0, 0.6667, 0.5232], ["C", 0.0, 0.1667, 0.5232], ["Si", 0.1667, 0.5, 0.4824], ["Si", 0.3333, 0.8333, 0.4824], ["Si", 0.1667, 1.0, 0.4824], ["Si", 0.3333, 0.3333, 0.4824], ["Si", 0.5, 0.6667, 0.4824], ["Si", 0.5, 0.1667, 0.4824], ["Si", 0.6667, 0.5, 0.4824], ["Si", 0.8333, 0.8333, 0.4824], ["Si", 0.6667, 1.0, 0.4824], ["Si", 0.8333, 0.3333, 0.4824], ["Si", 0.0, 0.6667, 0.4824], ["Si", 0.0, 0.1667, 0.4824], ["C", 0.1667, 0.6667, 0.4688], ["C", 0.3333, 0.0, 0.4688], ["C", 0.1667, 0.1667, 0.4688], ["C", 0.3333, 0.5, 0.4688], ["C", 0.5, 0.8333, 0.4688], ["C", 0.5, 0.3333, 0.4688], ["C", 0.6667, 0.6667, 0.4688], ["C", 0.8333, 0.0, 0.4688], ["C", 0.6667, 0.1667, 0.4688], ["C", 0.8333, 0.5, 0.4688], ["C", 0.0, 0.8333, 0.4688], ["C", 0.0, 0.3333, 0.4688], ["Si", 0.1667, 0.6667, 0.4281], ["Si", 0.3333, 0.0, 0.4281], ["Si", 0.1667, 0.1667, 0.4281], ["Si", 0.3333, 0.5, 0.4281], ["Si", 0.5, 0.8333, 0.4281], ["Si", 0.5, 0.3333, 0.4281], ["Si", 0.6667, 0.6667, 0.4281], ["Si", 0.8333, 0.0, 0.4281], ["Si", 0.6667, 0.1667, 0.4281], ["Si", 0.8333, 0.5, 0.4281], ["Si", 0.0, 0.8333, 0.4281], ["Si", 0.0, 0.3333, 0.4281], ["C", 1.0, 0.5, 0.4146], ["C", 0.1667, 0.8333, 0.4146], ["C", 0.0, 0.0, 0.4146], ["C", 0.1667, 0.3333, 0.4146], ["C", 0.3333, 0.6667, 0.4146], ["C", 0.3333, 0.1667, 0.4146], ["C", 0.5, 0.5, 0.4146], ["C", 0.6667, 0.8333, 0.4146], ["C", 0.5, 1.0, 0.4146], ["C", 0.6667, 0.3333, 0.4146], ["C", 0.8333, 0.6667, 0.4146], ["C", 0.8333, 0.1667, 0.4146], ["Si", 1.0, 0.5, 0.3738], ["Si", 0.1667, 0.8333, 0.3738], ["Si", 0.0, 0.0, 0.3738], ["Si", 0.1667, 0.3333, 0.3738], ["Si", 0.3333, 0.6667, 0.3738], ["Si", 0.3333, 0.1667, 0.3738], ["Si", 0.5, 0.5, 0.3738], ["Si", 0.6667, 0.8333, 0.3738], ["Si", 0.5, 1.0, 0.3738], ["Si", 0.6667, 0.3333, 0.3738], ["Si", 0.8333, 0.6667, 0.3738], ["Si", 0.8333, 0.1667, 0.3738], ["C", 0.1667, 0.6667, 0.3602], ["C", 0.3333, 0.0, 0.3602], ["C", 0.1667, 0.1667, 0.3602], ["C", 0.3333, 0.5, 0.3602], ["C", 0.5, 0.8333, 0.3602], ["C", 0.5, 0.3333, 0.3602], ["C", 0.6667, 0.6667, 0.3602], ["C", 0.8333, 0.0, 0.3602], ["C", 0.6667, 0.1667, 0.3602], ["C", 0.8333, 0.5, 0.3602], ["C", 0.0, 0.8333, 0.3602], ["C", 0.0, 0.3333, 0.3602], ["H", 0.1667, 0.6667, 0.3371], ["H", 0.3333, 0.0, 0.3371], ["H", 0.1667, 0.1667, 0.3371], ["H", 0.3333, 0.5, 0.3371], ["H", 0.5, 0.8333, 0.3371], ["H", 0.5, 0.3333, 0.3371], ["H", 0.6667, 0.6667, 0.3371], ["H", 0.8333, 0.0, 0.3371], ["H", 0.6667, 0.1667, 0.3371], ["H", 0.8333, 0.5, 0.3371], ["H", 0.0, 0.8333, 0.3371], ["H", 0.0, 0.3333, 0.3371], ["Si", 0.9988, 0.4979, 0.0084], ["Si", 0.1652, 0.8367, 0.001], ["Si", 0.0007, 0.0017, 0.0003], ["Si", 0.1714, 0.3362, 0.9991], ["Si", 0.334, 0.669, 0.9986], ["Si", 0.3293, 0.1613, 0.0004], ["Si", 0.5017, 0.5012, 0.998], ["Si", 0.6644, 0.8353, 0.9981], ["Si", 0.5028, 0.0031, 0.9981], ["Si", 0.6646, 0.3319, 0.9996], ["Si", 0.8364, 0.6666, 0.0003], ["Si", 0.8337, 0.1641, 0.9997], ["C", 0.1662, 0.6677, 0.0132], ["C", 0.3348, 0.9988, 0.0137], ["C", 0.1667, 0.1683, 0.0137], ["C", 0.3358, 0.5032, 0.0126], ["C", 0.4987, 0.8347, 0.0127], ["C", 0.4978, 0.3322, 0.0126], ["C", 0.6679, 0.6675, 0.0123], ["C", 0.833, 0.9989, 0.0133], ["C", 0.6685, 0.1677, 0.0131], ["C", 0.8316, 0.4979, 0.0144], ["C", 0.9996, 0.8348, 0.0143], ["C", 0.0019, 0.3323, 0.0135], ["Si", 0.1674, 0.6675, 0.055], ["Si", 0.334, 0.0, 0.0541], ["Si", 0.167, 0.1672, 0.0541], ["Si", 0.3348, 0.5008, 0.0535], ["Si", 0.5001, 0.8336, 0.0535], ["Si", 0.499, 0.3328, 0.0536], ["Si", 0.6666, 0.6672, 0.0534], ["Si", 0.8325, 0.9989, 0.0538], ["Si", 0.6662, 0.1659, 0.0538], ["Si", 0.8321, 0.4992, 0.0553], ["Si", 0.9996, 0.8343, 0.0544], ["Si", 0.0002, 0.3322, 0.055], ["C", 0.1667, 0.5, 0.0678], ["C", 0.3333, 0.8333, 0.0678], ["C", 0.1667, 1.0, 0.0678], ["C", 0.3333, 0.3333, 0.0678], ["C", 0.5, 0.6667, 0.0678], ["C", 0.5, 0.1667, 0.0678], ["C", 0.6667, 0.5, 0.0678], ["C", 0.8333, 0.8333, 0.0678], ["C", 0.6667, 1.0, 0.0678], ["C", 0.8333, 0.3333, 0.0678], ["C", 0.0, 0.6667, 0.0678], ["C", 0.0, 0.1667, 0.0678], ["Si", 0.1667, 0.5, 0.1086], ["Si", 0.3333, 0.8333, 0.1086], ["Si", 0.1667, 1.0, 0.1086], ["Si", 0.3333, 0.3333, 0.1086], ["Si", 0.5, 0.6667, 0.1086], ["Si", 0.5, 0.1667, 0.1086], ["Si", 0.6667, 0.5, 0.1086], ["Si", 0.8333, 0.8333, 0.1086], ["Si", 0.6667, 1.0, 0.1086], ["Si", 0.8333, 0.3333, 0.1086], ["Si", 0.0, 0.6667, 0.1086], ["Si", 0.0, 0.1667, 0.1086], ["C", 0.1667, 0.6667, 0.1222], ["C", 0.3333, 0.0, 0.1222], ["C", 0.1667, 0.1667, 0.1222], ["C", 0.3333, 0.5, 0.1222], ["C", 0.5, 0.8333, 0.1222], ["C", 0.5, 0.3333, 0.1222], ["C", 0.6667, 0.6667, 0.1222], ["C", 0.8333, 0.0, 0.1222], ["C", 0.6667, 0.1667, 0.1222], ["C", 0.8333, 0.5, 0.1222], ["C", 0.0, 0.8333, 0.1222], ["C", 0.0, 0.3333, 0.1222], ["Si", 0.1667, 0.6667, 0.1629], ["Si", 0.3333, 0.0, 0.1629], ["Si", 0.1667, 0.1667, 0.1629], ["Si", 0.3333, 0.5, 0.1629], ["Si", 0.5, 0.8333, 0.1629], ["Si", 0.5, 0.3333, 0.1629], ["Si", 0.6667, 0.6667, 0.1629], ["Si", 0.8333, 0.0, 0.1629], ["Si", 0.6667, 0.1667, 0.1629], ["Si", 0.8333, 0.5, 0.1629], ["Si", 0.0, 0.8333, 0.1629], ["Si", 0.0, 0.3333, 0.1629], ["C", 1.0, 0.5, 0.1764], ["C", 0.1667, 0.8333, 0.1764], ["C", 0.0, 0.0, 0.1764], ["C", 0.1667, 0.3333, 0.1764], ["C", 0.3333, 0.6667, 0.1764], ["C", 0.3333, 0.1667, 0.1764], ["C", 0.5, 0.5, 0.1764], ["C", 0.6667, 0.8333, 0.1764], ["C", 0.5, 1.0, 0.1764], ["C", 0.6667, 0.3333, 0.1764], ["C", 0.8333, 0.6667, 0.1764], ["C", 0.8333, 0.1667, 0.1764], ["Si", 1.0, 0.5, 0.2172], ["Si", 0.1667, 0.8333, 0.2172], ["Si", 0.0, 0.0, 0.2172], ["Si", 0.1667, 0.3333, 0.2172], ["Si", 0.3333, 0.6667, 0.2172], ["Si", 0.3333, 0.1667, 0.2172], ["Si", 0.5, 0.5, 0.2172], ["Si", 0.6667, 0.8333, 0.2172], ["Si", 0.5, 1.0, 0.2172], ["Si", 0.6667, 0.3333, 0.2172], ["Si", 0.8333, 0.6667, 0.2172], ["Si", 0.8333, 0.1667, 0.2172], ["C", 0.1667, 0.6667, 0.2308], ["C", 0.3333, 0.0, 0.2308], ["C", 0.1667, 0.1667, 0.2308], ["C", 0.3333, 0.5, 0.2308], ["C", 0.5, 0.8333, 0.2308], ["C", 0.5, 0.3333, 0.2308], ["C", 0.6667, 0.6667, 0.2308], ["C", 0.8333, 0.0, 0.2308], ["C", 0.6667, 0.1667, 0.2308], ["C", 0.8333, 0.5, 0.2308], ["C", 0.0, 0.8333, 0.2308], ["C", 0.0, 0.3333, 0.2308], ["H", 0.1667, 0.6667, 0.2539], ["H", 0.3333, 0.0, 0.2539], ["H", 0.1667, 0.1667, 0.2539], ["H", 0.3333, 0.5, 0.2539], ["H", 0.5, 0.8333, 0.2539], ["H", 0.5, 0.3333, 0.2539], ["H", 0.6667, 0.6667, 0.2539], ["H", 0.8333, 0.0, 0.2539], ["H", 0.6667, 0.1667, 0.2539], ["H", 0.8333, 0.5, 0.2539], ["H", 0.0, 0.8333, 0.2539], ["H", 0.0, 0.3333, 0.2539], ["O", 0.387, 0.8561, 0.8688], ["Ta", 0.0311, 0.5805, 0.8123], ["O", 0.8367, 0.1788, 0.6293], ["O", 0.0852, 0.4799, 0.8412], ["Ta", 0.4088, 0.6588, 0.7044], ["O", 0.2995, 0.2562, 0.8207], ["O", 0.3118, 0.1379, 0.9654], ["O", 0.2043, 0.6194, 0.6816], ["O", 0.1898, 0.2506, 0.6799], ["O", 0.0329, 0.2722, 0.8828], ["O", 0.167, 0.7483, 0.8335], ["Ta", 0.8541, 0.7473, 0.7697], ["O", 0.1436, 0.5924, 0.7811], ["O", 0.6706, 0.5177, 0.8486], ["Ta", 0.0383, 0.4532, 0.888], ["Ta", 0.5623, 0.5777, 0.8756], ["O", 0.8302, 0.6742, 0.628], ["O", 0.7355, 0.0622, 0.742], ["O", 0.4975, 0.4669, 0.6261], ["Ca", 0.0247, 0.8075, 0.6544], ["O", 0.5133, 0.8721, 0.6971], ["O", 0.2535, 0.8957, 0.9155], ["O", 0.2665, 0.0867, 0.7157], ["Ca", 0.3319, 0.5134, 0.9352], ["O", 0.5171, 0.7527, 0.7454], ["O", 0.2985, 0.1474, 0.6251], ["Ca", 0.6179, 0.9901, 0.6544], ["Ca", 0.9049, 0.2421, 0.8335], ["O", 0.0286, 0.644, 0.885], ["O", 0.4878, 0.3576, 0.6991], ["Ta", 0.0675, 0.9762, 0.7237], ["O", 0.8607, 0.396, 0.8049], ["Ca", 0.3315, 0.6412, 0.8478], ["Ta", 0.2018, 0.831, 0.8758], ["O", 0.6035, 0.6978, 0.7], ["Ca", 0.007, 0.648, 0.9362], ["O", 0.1558, 0.838, 0.9659], ["O", 0.7551, 0.8217, 0.7913], ["O", 0.6938, 0.2461, 0.6791], ["Ca", 0.947, 0.2618, 0.7508], ["O", 0.3205, 0.6716, 0.9635], ["Ta", 0.0759, 0.6199, 0.7108], ["O", 0.6654, 0.3395, 0.9648], ["Ta", 0.6511, 0.3412, 0.8714], ["O", 0.677, 0.0348, 0.8229], ["O", 0.596, 0.7386, 0.8482], ["Ta", 0.8446, 0.3557, 0.6539], ["O", 0.8148, 0.0314, 0.6844], ["O", 0.0054, 0.3267, 0.6698], ["O", 0.173, 0.3417, 0.9642], ["Ca", 0.4323, 0.0026, 0.8292], ["O", 0.7348, 0.5637, 0.755], ["O", 0.9942, 0.0232, 0.6282], ["O", 0.3744, 0.4491, 0.8687], ["Ta", 0.1505, 0.9836, 0.9375], ["Ca", 0.4413, 0.8449, 0.931], ["Ca", 0.7149, 0.4174, 0.715], ["O", 0.9548, 0.4111, 0.9246], ["O", 0.0136, 0.9783, 0.683], ["Ca", 0.4811, 0.2487, 0.6509], ["O", 0.5143, 0.0173, 0.963], ["O", 0.849, 0.1676, 0.9652], ["O", 0.3797, 0.5429, 0.67], ["Ta", 0.0021, 0.1295, 0.6616], ["O", 0.5635, 0.2051, 0.9006], ["O", 0.2335, 0.5794, 0.897], ["Ca", 0.7287, 0.718, 0.9379], ["O", 0.3058, 0.4734, 0.7261], ["Ta", 0.2042, 0.4919, 0.6495], ["O", 0.9086, 0.0133, 0.8429], ["Ca", 0.7121, 0.2082, 0.9376], ["O", 0.0519, 0.7789, 0.7078], ["O", 0.5646, 0.2398, 0.8377], ["O", 0.3477, 0.2891, 0.7579], ["Ta", 0.6977, 0.9152, 0.7178], ["Ca", 0.1784, 0.1793, 0.8658], ["O", 0.1602, 0.3281, 0.6257], ["O", 0.8384, 0.8611, 0.7332], ["O", 0.3136, 0.6387, 0.6241], ["Ca", 0.6726, 0.4316, 0.8042], ["O", 0.4997, 0.0419, 0.6256], ["Ca", 0.6331, 0.6489, 0.6525], ["O", 0.0638, 0.2633, 0.7911], ["O", 0.6262, 0.4761, 0.9014], ["O", 0.7056, 0.3509, 0.626], ["O", 0.6568, 0.8384, 0.9634], ["O", 0.9123, 0.5274, 0.679], ["Ta", 0.3079, 0.2918, 0.7154], ["O", 0.2608, 0.6958, 0.7325], ["O", 0.8304, 0.356, 0.869], ["O", 0.9457, 0.4633, 0.7324], ["Ta", 0.3539, 0.6842, 0.7709], ["O", 0.8479, 0.6523, 0.966], ["O", 0.6534, 0.8351, 0.6276], ["Ta", 0.2599, 0.3272, 0.7896], ["O", 0.2069, 0.154, 0.915], ["O", 0.5486, 0.6859, 0.9062], ["Ca", 0.0141, 0.1904, 0.9341], ["O", 0.0765, 0.1532, 0.7329], ["O", 0.1776, 0.819, 0.6256], ["Ca", 0.4777, 0.304, 0.9367], ["O", 0.5024, 0.5008, 0.9625], ["O", 0.416, 0.8231, 0.7974], ["O", 0.9067, 0.6677, 0.8016], ["O", 0.22, 0.9944, 0.8594], ["O", 0.9808, 0.8503, 0.9189], ["O", 0.0529, 0.8764, 0.7599], ["Ta", 0.7336, 0.9008, 0.8267], ["O", 0.015, 0.0077, 0.9647], ["O", 0.02, 0.4924, 0.6267], ["O", 0.3615, 0.5359, 0.7939]]}, "definitions": "The barrier for holes is the channel's valence edge less the insulator's, and that for electrons is the insulator's conduction edge less the channel's. By our own rule, the glass's valence edge passes over one filled level for every 20 anions, which in oxides usually puts it 0.2 to 0.7 eV under the highest, and with nitrogen can put it further. Its conduction edge passes over up to as many empty levels that are spread over fewer than ten atoms.", "run_times": ["r²SCAN and HSE06 on the channel's crystal (8 atoms): 8 s on 16 vCPUs (Intel Xeon).", "melt, quench and vibrations of the glass with PET-MAD, 6 runs (99 atoms): 1,443 to 1,589 s each on 4 vCPUs (AMD EPYC).", "r²SCAN relaxation of the glass in the DFT code, 6 runs (99 atoms): 167 to 569 s each on 16 vCPUs (AMD EPYC, Intel Xeon).", "levels of the glass in the DFT code, once with HSE06 and twice with dielectric-dependent PBE0, 6 runs (99 atoms): 236 to 443 s each on 16 vCPUs (AMD EPYC, Intel Xeon).", "melt and quench of the insulator on the channel with PET-MAD, 10 runs (279 atoms): 1,014 to 1,461 s each on 16 vCPUs (AMD EPYC).", "r²SCAN relaxation of the stack in the DFT code, 10 runs (375 atoms): 269 to 430 s each on 16 vCPUs (AMD EPYC, Intel Xeon)."]}